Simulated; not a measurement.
{"formula": "C2H7N7O3", "space_group": "Fdd2", "property": "band gap", "method": {"name": "HSE06, without phonons or spin–orbit coupling, but for the values that name the coupling", "program": "dft", "known_error": "In our tests on crystals of molecules or rare-gas atoms, HSE06's gap was 2 to 4.6 eV narrower than our G₀W₀'s and 3.8 narrower than one measured band gap, though 0.3 above one edge of absorption."}, "notes": ["The nitrate ion also absorbs light near 4.1 eV, by an excitation within the ion, which a band gap leaves out (in water at 303 nm: Holliman et al., 2017, Sci. Rep. 7, 11105).", "HSE06's band edges were sought on its k-mesh, at points where the ground state's bands lie at or near their edges, and where its own levels pointed to a narrower gap. So a place that symmetry doesn't fix is usually taken from those bands, and is only rough.", "Coordinates of k are in the reciprocal axes of the conventional cell."], "values": {"band_gap_eV": 4.98, "gap_type": "indirect", "valence_top_at": "zone-boundary point k = (1, 0, 0)", "conduction_bottom_at": "Γ", "least_direct_gap_eV": 5.06, "least_direct_gap_at": "near k = (0.58, 0, 0)", "band_gap_with_spin_orbit_eV": 4.98}, "structure": {"cell": {"a": 17.948, "b": 30.478, "c": 5.434}, "sites": [["C", "16b", 0.0924, 0.1587, 0], ["C", "16b", 0.1168, 0.2389, 0.0491], ["H", "16b", 0.0601, 0.14, 0.8675], ["H", "16b", 0.0544, 0.3331, 1.0003], ["H", "16b", 0.0692, 0.1553, 0.1846], ["H", "16b", 0.0774, 0.4596, 0.5804], ["H", "16b", 0.0742, 0.0175, 0.0714], ["H", "16b", 0.0999, 0.3976, 0.2497], ["H", "16b", 0.1114, 0.0807, 0.6156], ["O", "16b", 0.0159, 0.1152, 0.5084], ["O", "16b", 0.0326, 0.0511, 0.3448], ["O", "16b", 0.0614, 0.4085, 0.7317], ["N", "16b", 0.0043, 0.4142, 0.8609], ["N", "16b", 0.046, 0.2186, 0.7371], ["N", "16b", 0.0477, 0.2602, 0.7331], ["N", "16b", 0.0888, 0.2043, 0.9271], ["N", "16b", 0.091, 0.2739, 0.9246], ["N", "16b", 0.0901, 0.4887, 0.4934], ["N", "16b", 0.1038, 0.3165, 0.9913]], "relaxed_in": "r²SCAN+rVV10", "starting_structure": "a measured one from the Crystallography Open Database"}, "ground_state": {"method": "r²SCAN+rVV10", "program": "dft", "energy_above_hull_meV_per_atom": 459, "band_gap_eV": 3.82, "magnetic_order": "none"}, "notes_on_the_results": {"notes": ["Spin–orbit coupling doesn't change the gap in r²SCAN on this structure, and so is taken not to change HSE06's."]}, "run_times": {"this_property": ["HSE06 single point with band energies (76 atoms, 15 k-points, bands at 5 k-points): 82 s on 32 vCPUs (Intel Xeon).", "r²SCAN single point, 2 runs (76 atoms): 13 s (20 k-points) and 1.9 min (81 k-points) on 16 vCPUs.", "r²SCAN single point with band energies, 2 runs (76 atoms, 20 k-points): 48 s (bands at 11 k-points) and 53 s (bands at 31 k-points) on 16 vCPUs (Intel Xeon).", "r²SCAN+SOC single point with band energies (76 atoms, 20 k-points, with a search for the band edges over many further k-points): 4.8 min on 16 vCPUs (Intel Xeon).", "Together these used 3.0 vCPU-hours.", "Of these, the runs added for a study of the band edges with spin–orbit coupling (methods run: r²SCAN, r²SCAN+SOC) used 2.3 vCPU-hours.", "A calculation may also rest on runs that weren't added for it."]}}